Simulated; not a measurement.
{"formula": "YbNi2B2C", "space_group": "I4/mmm", "property": "surface energy and work function", "of": {"face": "(0 0 1)", "terminations": ["B, with 2 Ni at 1.11 Å beneath it as cut", "YbC, with B at 1.48 Å beneath it as cut"]}, "method": {"name": "r²SCAN on a slab", "program": "dft", "known_error": "In our r²SCAN tests, work functions were 0.2 eV too low on average and up to 0.7 (37 faces of 16 crystals), and five elements' mean surface energies within 21% of measurement; compounds' are untested."}, "notes": ["The slab has no spin, so any moment that Ni would take up at the face is left out.", "The surface stress is rough: in our test on one face of a metal, it went from 0.8 to 1.9 N/m with the mesh and the thickness.", "The slab's two sides differ, so its energy and stress are their means, and any pair of numbers is in the order of the terminations.", "The slab is bare and stoichiometric. A learned potential (PET-OMat) chose its cut and starting positions, from which r²SCAN relaxed it, with its middle held. A reconstruction may have been missed, and no other thickness was tried.", "The values leave out spin–orbit coupling.", "The remaining notes are on the crystal's structure and ground state.", "r²SCAN binds trivalent Yb too weakly, by about 0.6 eV for each Yb atom beyond its usual error, and divalent YbCl₂ by 0.4, in our tests against measurement. It also puts Yb's filled 4f levels too high, which narrows the gap of a compound of divalent Yb or closes it."], "caution": "The crystal's structure or ground state is in some doubt; see the notes after the results.", "structure": {"cell": {"a": 3.496, "c": 10.352}, "sites": [["Yb", "2a", 0, 0, 0], ["Ni", "4d", 0, 0.5, 0.25], ["B", "4e", 0, 0, 0.357], ["C", "2b", 0, 0, 0.5]], "relaxed_in": "r²SCAN", "starting_structure": "a calculated one from the Materials Project", "slab": {"atoms": 18, "thickness_A": 15.5, "surface_cell": {"a": 3.5, "b": 3.5, "gamma": 90.0}}}, "values": {"mean_surface_energy_J_per_m2": 2.24, "work_function_eV": [5.46, 3.15], "mean_tensile_surface_stress_averaged_over_directions_N_per_m": 0.2, "outer_atoms_move_out_from_slab_middle_A": [{"B": -0.31}, {"Yb": -0.03, "C": 0.0}]}, "ground_state": {"method": "r²SCAN", "program": "dft", "energy_above_hull_meV_per_atom": 0, "magnetic_order": "none"}, "notes_on_the_results": {"notes": ["The cut breaks 32.7 Yb–Ni (3.12 Å) and 8.2 B–C (1.48 Å) bonds per nm², besides 32.7 Yb–B (2.88 Å) contacts, for the two new faces together.", "The remaining notes are on the crystal's structure and ground state.", "Spin–orbit coupling takes the ground state's density of states at the Fermi level from 0.45 to 0.76 per eV per atom. So large a change may come from a sharp peak, and is then unreliable."]}, "run_times": {"this_property": ["The learned potential PET-OMat, first guess at the structure, which DFT may not use (6 atoms): 8 s on 4 vCPUs (AMD EPYC).", "The learned potential PET-OMat, screening and relaxations of candidate slabs, 3 runs (at most 112 atoms): from 49 s (1 face) to 5.4 min (12 faces) on 16 vCPUs (AMD EPYC), summing to 7.4 min.", "r²SCAN relaxation in a fixed cell, 4 runs (cell with vacuum): from 18 s (18 atoms, 121 k-points, 5 steps) to 2.0 min (60 atoms, 42 k-points, 5 steps) on 16 vCPUs (AMD EPYC), summing to 4.3 min.", "r²SCAN single point, 5 runs: from 20 s (18 atoms, 256 k-points, cell with vacuum) to 2.3 min (60 atoms, 80 k-points, cell with vacuum) on 16 vCPUs (AMD EPYC), summing to 5.5 min.", "r²SCAN single point, 3 runs (6 atoms): from 39 s (3,328 k-points) to 75 s (3,300 k-points) on 4 vCPUs (AMD EPYC), summing to 3.0 min.", "Together these used 4.8 vCPU-hours.", "These runs were for 4 cuts of its faces together."]}}